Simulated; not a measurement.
{"formula": "SrMg2O3", "space_group": "Immm", "property": "Seebeck coefficient against doping and temperature", "of": {"carriers": "electrons"}, "method": {"name": "Boltzmann equation at a constant relaxation time, on HSE06's bands with spin–orbit coupling, as our own script fitted them to its levels and r²SCAN's", "program": "The DFT code and BoltzTraP2 26.3.1", "known_error": "In our only tests with gaps over 1 eV in r²SCAN, on three oxides and TiCoSb, whose gaps reach 2.2 eV, it fell short of all 14 measured coefficients, typically by a third."}, "notes": ["BoltzTraP2 interpolated the bands from 186 k-points that symmetry leaves distinct, and misses further points near the edges by about 1 meV.", "Each mass is that of one parabolic band with as many electrons and the same conductivity or Seebeck coefficient.", "The values without an axis are for grains of all orientations side by side.", "While one sign of carrier conducts, the coefficient depends on how the relaxation time changes with energy, and not on its length. The second set of values has scattering in proportion to the density of states, which in doped crystals missed measurements by more, nearly always falling short, and sometimes had the wrong sign.", "Doping only moves the Fermi level in the static crystal's bands, which is crude at 10²¹ per cm³. Phonon drag and polarons are left out, and whether the crystal can be so doped or so heated isn't calculated.", "The remaining notes are on the crystal's structure and ground state.", "The gap in r²SCAN is typically 20 to 30% too narrow, by our tests."], "caution": "Some of these results are doubtful; see the notes after them.", "values": {"net_doping_per_cm3": [1e+18, 1e+19, 1e+20, 1e+21], "seebeck_coefficient_microvolt_per_K": {"300 K": [-377, -189, -57, null], "600 K": [-468, -274, -108, null], "900 K": [-526, -330, -154, null]}, "seebeck_coefficient_with_scattering_by_density_of_states_microvolt_per_K": {"300 K": [-327, -146, -33, null], "600 K": [-416, -224, -65, null], "900 K": [-466, -271, -94, null]}, "seebeck_coefficient_by_axis_microvolt_per_K": {"a": {"300 K": [-378, -191, -59, null], "600 K": [-472, -277, -114, null], "900 K": [-534, -338, -165, null]}, "b": {"300 K": [-377, -190, -58, null], "600 K": [-470, -275, -111, null], "900 K": [-529, -333, -159, null]}, "c": {"300 K": [-375, -187, -53, null], "600 K": [-462, -268, -98, null], "900 K": [-512, -315, -132, null]}}, "conductivity_over_relaxation_time_1e18_per_ohm_m_s": {"300 K": [0.068, 0.68, 6.3, null], "600 K": [0.066, 0.65, 6.1, null], "900 K": [0.062, 0.62, 5.8, null]}, "conductivity_over_relaxation_time_by_axis_1e18_per_ohm_m_s": {"a": {"300 K": [0.081, 0.8, 7.6, null], "600 K": [0.079, 0.78, 7.5, null], "900 K": [0.076, 0.76, 7.4, null]}, "b": {"300 K": [0.06, 0.59, 5.5, null], "600 K": [0.058, 0.57, 5.4, null], "900 K": [0.055, 0.55, 5.2, null]}, "c": {"300 K": [0.065, 0.64, 5.6, null], "600 K": [0.06, 0.6, 5.3, null], "900 K": [0.055, 0.54, 4.8, null]}}, "fermi_level_above_the_conduction_band_bottom_eV": {"300 K": [-0.05, 0.02, 0.18, null], "600 K": [-0.15, -0.02, 0.17, null], "900 K": [-0.28, -0.09, 0.14, null]}, "conductivity_mass_in_electron_masses": {"300 K": [0.41, 0.42, 0.45, null], "600 K": [0.43, 0.43, 0.46, null], "900 K": [0.45, 0.46, 0.49, null]}, "seebeck_mass_in_electron_masses": {"300 K": [0.4, 0.41, 0.42, null], "600 K": [0.41, 0.41, 0.43, null], "900 K": [0.43, 0.43, 0.45, null]}, "highest_power_factor_over_relaxation_time_1e10_W_per_m_K2_s": {"300 K": 2.6, "600 K": 8.5, "900 K": 17}, "doping_at_that_power_factor_per_cm3": {"300 K": 2e+19, "600 K": 7e+20, "900 K": 7e+20}, "seebeck_coefficient_at_that_power_factor_microvolt_per_K": {"300 K": -130, "600 K": -54, "900 K": -74}, "with_a_coefficient_of_at_least_100_microvolt_per_K": {"highest_power_factor_over_relaxation_time_1e10_W_per_m_K2_s": {"600 K": 7.3, "900 K": 15}, "doping_at_that_power_factor_per_cm3": {"600 K": 7e+19, "900 K": 3e+20}, "seebeck_coefficient_at_that_power_factor_microvolt_per_K": {"600 K": -131, "900 K": -100}}, "gap_of_these_bands_eV": 4.98}, "structure": {"cell": {"a": 3.354, "b": 4.139, "c": 10.55}, "sites": [["Sr", "2a", 0, 0, 0], ["Mg", "4i", 0, 0, 0.3104], ["O", "2c", 0.5, 0.5, 0], ["O", "4j", 0.5, 0, 0.2014]], "relaxed_in": "r²SCAN", "starting_structure": "a calculated one from the Open Quantum Materials Database"}, "ground_state": {"method": "r²SCAN", "program": "dft", "energy_above_hull_meV_per_atom": 70, "magnetic_order": "none"}, "notes_on_the_results": {"notes": ["The bands are r²SCAN's, corrected by a fit to HSE06's own levels at 69 k-points. Near the edges the fit misses a point that is left out of it by about 3 meV, on average.", "The bands have a gap of 4.98 eV, against a gap of 4.09 eV in r²SCAN with spin–orbit coupling.", "Within 0.3 eV of their bottom, the conduction bands have minima at Γ (one valley).", "A null Seebeck coefficient at one doping is where the Fermi level would lie over 0.5 eV beyond the gap, which wasn't calculated.", "The highest power factor is sought among the dopings of 10¹⁷ to 10²¹ per cm³ that give the coefficient the carriers' own sign, and leave the Fermi level within 0.5 eV of the gap. At 600 and 900 K it is still rising at one of those limits. At 600 and 900 K its coefficient is under 100 μV/K in size, so the carriers' own conduction of heat would leave a poor thermoelectric.", "The remaining notes are on the crystal's structure and ground state.", "The crystal's relaxation began in space group Pmmn with 12 atoms in the primitive cell, and ended within 0.03 Å of the higher symmetry of space group Immm."]}, "run_times": {"this_property": ["r²SCAN+SOC single point with band energies, 2 runs (6 atoms, 144 k-points): 7 s (bands at 96 k-points) and 8 s (bands at 98 k-points) on 16 vCPUs (AMD EPYC).", "r²SCAN+SOC single point with band energies, 2 runs (6 atoms, 144 k-points): 10 s (bands at 31 k-points) and 10 s (bands at 21 k-points) on 4 vCPUs (AMD EPYC).", "Gaussian-process model of a hybrid's correction to the bands, 3 runs: 1 to 2 s each on 4 vCPUs (AMD EPYC), summing to 4 s.", "HSE06+SOC single point with band energies, 2 runs (6 atoms, 72 k-points, light settings): 22 s (bands at 28 k-points) and 23 s (bands at 20 k-points) on 16 vCPUs (AMD EPYC).", "BoltzTraP2, band interpolation and Boltzmann transport (6 atoms, 6 bands, 186 irreducible k-points): 6 s on 4 vCPUs (AMD EPYC).", "BoltzTraP2, band interpolation and search for valleys (6 atoms, 6 bands, 186 irreducible k-points): 3 s on 4 vCPUs (AMD EPYC).", "Together these used 18 vCPU-minutes."]}}